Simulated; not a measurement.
{"material": "monolayer WSSe (Se side down) on NbSe₂", "family": "contacts to monolayer semiconductors", "design": {"channel": "Se-down-WSSe", "contact": "NbSe2", "face": null}, "system": "monolayer WSSe (Se side down) on NbSe₂", "channel": "WSSe (Se side down)", "contact": "NbSe₂", "contact_structure": "2H", "contact_face": "(0001)", "method": "One unstrained sheet on a slab of the contact, relaxed in r²SCAN+rVV10 by our DFT code, with 0.1 eV of Gaussian smearing, from a structure that the learned potential PET-MAD had chosen and relaxed. The free sheet's HSE06 band edges, with spin–orbit shifts from r²SCAN in VASP, are placed by the electrostatic potential at the sheet's innermost atoms. The values are the cells' weighted mean.", "check_against_measurements": {"summary": "Against published spectra of 18 monolayers on clean conductors (such as those of Bruix et al.), hole barriers were 0.20 eV off (root mean square, and 0.64 at worst), and the change from one channel to another 0.13 eV off, while three monolayer transistors' electron barriers (Xing et al. and Liu et al.) were 0.16 to 0.63 eV under the calculated ones. The change from one contact to another is much less sure: in those spectra it was 0.23 eV off, no better than predicting no change (0.20), and in devices, mostly of thicker flakes that were calculated as one sheet, it was 0.34 eV off against 0.42, a gain that rests on one laboratory's series, with only 5 of 14 large calculated changes measured at half their size or more. One more measured contact gave no result, as its relaxation didn't settle. A later comparison, with one spectrum each of MoSSe, WSSe, PtTe₂, phosphorene, arsenene and PbI₂ (such as that of Sakano et al.), was worse: their hole barriers were 0.38 eV off (0.73 for phosphorene), and a change of channel 0.41 eV, against 0.73 for predicting none. Beyond those, only the dichalcogenides of Mo and W, PtSe₂, InSe and GaSe were compared. The other properties, the metallic compounds and most of the other contacts weren't.", "properties": {"electron barrier": {"bar": "missed, with an error of 0.23 eV in a change of contact in spectra, against 0.20 for predicting no change, though it met the bar in devices and, over all the spectra, for a change of channel", "least_change_taken_as_resolved": "0.45 eV"}, "hole barrier": {"bar": "missed, with an error of 0.23 eV in a change of contact in spectra, against 0.20 for predicting no change, though it met the bar in devices and, over all the spectra, for a change of channel", "least_change_taken_as_resolved": "0.45 eV"}}, "failed": {"a barrier's change between two contacts, against spectra": "an error in a change of 0.23 eV, against a bar of 0.40 and 0.20 for predicting no change, though it beat that against devices"}}, "limits": "This is an ideal, clean and static contact to an undoped sheet, unlike a metal that is evaporated straight onto one. The free sheet's edges are moved rigidly, which leaves out the contact's screening of the gap and the mixing of their states. Barriers read from transistors can be far lower. Only pure Fe, Co and Ni have spin, and no charge density wave is looked for, though a contact's free top layer can relax into one. The sheet can shift one thin slab's work function by up to about 0.3 eV.", "notes": ["its edges are moved with the potential at its middle, so once carriers enter a band that lies on one side, the barriers can be off by about 0.3 eV"], "definitions": "The electron barrier is the sheet's conduction edge less the Fermi level, and the hole barrier the Fermi level less its valence edge. The spacing is between the two facing planes of atoms. The work of separation parts the two without letting either relax.", "free_sheet": {"structure": "Janus 2H", "lattice_A": [3.233, 3.233], "ionisation_energy_eV": 5.216, "electron_affinity_eV": 3.286}, "values": {"electron_barrier_eV": 1.946, "hole_barrier_eV": -0.016, "work_function_of_slab_underside_eV": 5.75, "vacuum_level_change_on_adding_sheet_eV": 0.2, "rigid_work_of_separation_J_per_m2": 0.311, "spacing_between_outer_planes_A": 3.436}, "cells": [{"contact_thickness": "2 layers", "contact_strains": [0.0363, -0.0406], "area_A2": 144.83, "weight": 1, "values": {"electron_barrier_eV": 1.946, "hole_barrier_eV": -0.016, "work_function_of_slab_underside_eV": 5.75, "vacuum_level_change_on_adding_sheet_eV": 0.2, "rigid_work_of_separation_J_per_m2": 0.311, "spacing_between_outer_planes_A": 3.436}, "largest_force_eV_per_A": 0.038, "structure_from_learned_potential": {"cell_A": [[-3.233, 11.199, 0.0], [-12.932, 0.0, 0.0], [0.0, 0.0, 30.497]], "symbols": ["W", "S", "Se", "W", "S", "Se", "W", "S", "Se", "W", "S", "Se", "W", "S", "Se", "W", "S", "Se", "W", "S", "Se", "W", "S", "Se", "W", "S", "Se", "W", "S", "Se", "W", "S", "Se", "W", "S", "Se", "W", "S", "Se", "W", "S", "Se", "W", "S", "Se", "W", "S", "Se", "Se", "Se", "Se", "Se", "Se", "Se", "Se", "Se", "Se", "Se", "Se", "Se", "Se", "Se", "Nb", "Nb", "Nb", "Nb", "Nb", "Nb", "Nb", "Nb", "Nb", "Nb", "Nb", "Nb", "Nb", "Nb", "Se", "Se", "Se", "Se", "Se", "Se", "Se", "Se", "Se", "Se", "Se", "Se", "Se", "Se", "Se", "Se", "Se", "Se", "Se", "Se", "Se", "Se", "Se", "Se", "Se", "Se", "Se", "Se", "Nb", "Nb", "Nb", "Nb", "Nb", "Nb", "Nb", "Nb", "Nb", "Nb", "Nb", "Nb", "Nb", "Nb", "Se", "Se", "Se", "Se", "Se", "Se", "Se", "Se", "Se", "Se", "Se", "Se", "Se", "Se"], "positions_A": [[-15.237, 7.148, 21.946], [-15.242, 9.01, 23.48], [-15.24, 9.017, 20.249], [-16.858, 9.946, 21.949], [-16.862, 11.809, 23.488], [-16.86, 11.824, 20.262], [-18.475, 12.75, 21.959], [-18.474, 14.617, 23.488], [-18.462, 14.619, 20.261], [-20.087, 15.547, 21.951], [-20.086, 17.414, 23.477], [-20.081, 17.409, 20.247], [-11.999, 7.147, 21.958], [-12.005, 9.012, 23.485], [-12.001, 9.011, 20.256], [-13.625, 9.942, 21.953], [-13.626, 11.805, 23.492], [-13.631, 11.813, 20.265], [-15.243, 12.746, 21.967], [-15.24, 14.614, 23.497], [-15.232, 14.616, 20.276], [-16.853, 15.552, 21.963], [-16.855, 17.42, 23.486], [-16.84, 17.415, 20.257], [-8.764, 7.143, 21.956], [-8.768, 9.011, 23.484], [-8.768, 9.008, 20.255], [-10.387, 9.942, 21.955], [-10.388, 11.806, 23.488], [-10.393, 11.807, 20.259], [-12.008, 12.737, 21.963], [-12.0, 14.606, 23.494], [-12.007, 14.6, 20.27], [-13.617, 15.543, 21.97], [-13.615, 17.415, 23.492], [-13.609, 17.404, 20.267], [-5.536, 7.143, 21.945], [-5.539, 9.009, 23.478], [-5.541, 9.014, 20.249], [-7.155, 9.946, 21.951], [-7.158, 11.81, 23.486], [-7.156, 11.817, 20.256], [-8.774, 12.742, 21.955], [-8.768, 14.61, 23.485], [-8.77, 14.604, 20.256], [-10.386, 15.539, 21.957], [-10.38, 17.409, 23.483], [-10.385, 17.399, 20.255], [-0.061, 0.014, 16.787], [-2.616, 2.405, 16.794], [-6.082, 1.622, 16.797], [-9.534, 0.828, 16.781], [-1.699, 5.607, 16.799], [-5.165, 4.822, 16.809], [-8.629, 4.034, 16.781], [-12.087, 3.213, 16.767], [-4.229, 8.019, 16.81], [-7.71, 7.228, 16.799], [-11.177, 6.419, 16.783], [-6.773, 10.415, 16.8], [-10.242, 9.622, 16.792], [-13.696, 8.818, 16.799], [-0.649, 1.894, 15.117], [-3.193, 4.3, 15.138], [-6.646, 3.508, 15.131], [-10.107, 2.706, 15.111], [-2.262, 7.501, 15.139], [-5.726, 6.708, 15.144], [-9.192, 5.917, 15.12], [-12.663, 5.107, 15.116], [-4.8, 9.899, 15.135], [-8.266, 9.109, 15.13], [-11.732, 8.308, 15.123], [-4.11, 1.1, 15.131], [-7.566, 0.306, 15.121], [-14.261, 10.698, 15.123], [-0.079, 0.01, 13.462], [-2.627, 2.42, 13.466], [-6.08, 1.626, 13.464], [-9.544, 0.818, 13.456], [-1.711, 5.619, 13.468], [-5.162, 4.827, 13.474], [-8.62, 4.028, 13.46], [-12.094, 3.218, 13.455], [-4.237, 8.016, 13.476], [-7.695, 7.226, 13.468], [-11.17, 6.423, 13.458], [-6.773, 10.419, 13.468], [-10.238, 9.621, 13.461], [-13.709, 8.813, 13.464], [-2.001, 0.533, 10.333], [-4.542, 2.933, 10.333], [-8.006, 2.133, 10.333], [-11.469, 1.333, 10.333], [-3.618, 6.133, 10.333], [-7.082, 5.333, 10.333], [-10.546, 4.533, 10.333], [-14.01, 3.733, 10.333], [-6.158, 8.533, 10.333], [-9.622, 7.733, 10.333], [-13.086, 6.933, 10.333], [-8.698, 10.933, 10.333], [-12.162, 10.133, 10.333], [-15.626, 9.333, 10.333], [-0.539, 1.867, 8.673], [-3.079, 4.266, 8.673], [-6.543, 3.466, 8.673], [-10.007, 2.666, 8.673], [-2.155, 7.466, 8.673], [-5.619, 6.666, 8.673], [-9.083, 5.866, 8.673], [-12.547, 5.066, 8.673], [-4.696, 9.866, 8.673], [-8.159, 9.066, 8.673], [-11.623, 8.266, 8.673], [-4.003, 1.067, 8.673], [-7.467, 0.267, 8.673], [-14.164, 10.666, 8.673], [-2.001, 0.533, 7.0], [-4.542, 2.933, 7.0], [-8.006, 2.133, 7.0], [-11.469, 1.333, 7.0], [-3.618, 6.133, 7.0], [-7.082, 5.333, 7.0], [-10.546, 4.533, 7.0], [-14.01, 3.733, 7.0], [-6.158, 8.533, 7.0], [-9.622, 7.733, 7.0], [-13.086, 6.933, 7.0], [-8.698, 10.933, 7.0], [-12.162, 10.133, 7.0], [-15.626, 9.333, 7.0]]}, "structure_after_dft": {"cell_A": [[-3.233, 11.199, 0.0], [-12.932, 0.0, 0.0], [0.0, 0.0, 30.497]], "symbols": ["W", "S", "Se", "W", "S", "Se", "W", "S", "Se", "W", "S", "Se", "W", "S", "Se", "W", "S", "Se", "W", "S", "Se", "W", "S", "Se", "W", "S", "Se", "W", "S", "Se", "W", "S", "Se", "W", "S", "Se", "W", "S", "Se", "W", "S", "Se", "W", "S", "Se", "W", "S", "Se", "Se", "Se", "Se", "Se", "Se", "Se", "Se", "Se", "Se", "Se", "Se", "Se", "Se", "Se", "Nb", "Nb", "Nb", "Nb", "Nb", "Nb", "Nb", "Nb", "Nb", "Nb", "Nb", "Nb", "Nb", "Nb", "Se", "Se", "Se", "Se", "Se", "Se", "Se", "Se", "Se", "Se", "Se", "Se", "Se", "Se", "Se", "Se", "Se", "Se", "Se", "Se", "Se", "Se", "Se", "Se", "Se", "Se", "Se", "Se", "Nb", "Nb", "Nb", "Nb", "Nb", "Nb", "Nb", "Nb", "Nb", "Nb", "Nb", "Nb", "Nb", "Nb", "Se", "Se", "Se", "Se", "Se", "Se", "Se", "Se", "Se", "Se", "Se", "Se", "Se", "Se"], "positions_A": [[-15.234, 7.147, 21.904], [-15.241, 9.01, 23.436], [-15.239, 9.015, 20.206], [-16.856, 9.948, 21.906], [-16.863, 11.808, 23.448], [-16.858, 11.826, 20.225], [-18.474, 12.752, 21.918], [-18.474, 14.619, 23.448], [-18.461, 14.622, 20.222], [-20.087, 15.548, 21.908], [-20.085, 17.416, 23.433], [-20.08, 17.41, 20.201], [-11.995, 7.146, 21.914], [-11.999, 9.012, 23.439], [-12.0, 9.008, 20.207], [-13.621, 9.94, 21.91], [-13.622, 11.801, 23.451], [-13.632, 11.811, 20.226], [-15.24, 12.746, 21.929], [-15.237, 14.614, 23.46], [-15.232, 14.614, 20.239], [-16.85, 15.551, 21.925], [-16.851, 17.422, 23.444], [-16.839, 17.412, 20.216], [-8.761, 7.145, 21.909], [-8.764, 9.013, 23.434], [-8.767, 9.01, 20.201], [-10.384, 9.942, 21.905], [-10.384, 11.803, 23.441], [-10.395, 11.809, 20.209], [-12.006, 12.735, 21.922], [-11.995, 14.605, 23.453], [-12.008, 14.599, 20.232], [-13.615, 15.543, 21.931], [-13.609, 17.418, 23.448], [-13.609, 17.401, 20.224], [-5.534, 7.146, 21.898], [-5.54, 9.011, 23.431], [-5.538, 9.017, 20.2], [-7.153, 9.948, 21.901], [-7.159, 11.81, 23.438], [-7.156, 11.824, 20.208], [-8.774, 12.744, 21.908], [-8.768, 14.609, 23.44], [-8.772, 14.608, 20.21], [-10.384, 15.54, 21.914], [-10.377, 17.412, 23.436], [-10.384, 17.4, 20.208], [-0.073, 0.057, 16.783], [-2.652, 2.466, 16.792], [-6.065, 1.666, 16.796], [-9.557, 0.869, 16.774], [-1.747, 5.672, 16.768], [-5.224, 4.89, 16.752], [-8.657, 4.106, 16.782], [-12.119, 3.261, 16.696], [-4.245, 8.075, 16.779], [-7.781, 7.3, 16.779], [-11.214, 6.496, 16.767], [-6.778, 10.466, 16.842], [-10.273, 9.679, 16.746], [-13.722, 8.886, 16.849], [-0.731, 1.877, 15.1], [-3.216, 4.322, 15.12], [-6.743, 3.488, 15.118], [-10.053, 2.73, 15.096], [-2.222, 7.631, 15.125], [-5.795, 6.836, 15.133], [-9.245, 5.957, 15.103], [-12.702, 5.211, 15.097], [-4.857, 9.999, 15.123], [-8.238, 9.237, 15.114], [-11.838, 8.382, 15.106], [-4.08, 1.093, 15.112], [-7.584, 0.424, 15.107], [-14.286, 10.705, 15.109], [-0.086, 0.052, 13.436], [-2.66, 2.482, 13.435], [-6.065, 1.671, 13.438], [-9.565, 0.858, 13.434], [-1.758, 5.682, 13.468], [-5.221, 4.894, 13.505], [-8.644, 4.1, 13.427], [-12.122, 3.265, 13.488], [-4.25, 8.071, 13.483], [-7.756, 7.293, 13.461], [-11.2, 6.495, 13.441], [-6.771, 10.466, 13.399], [-10.264, 9.674, 13.484], [-13.736, 8.879, 13.387], [-2.001, 0.533, 10.404], [-4.542, 2.933, 10.404], [-8.006, 2.133, 10.404], [-11.469, 1.333, 10.404], [-3.618, 6.133, 10.404], [-7.082, 5.333, 10.404], [-10.546, 4.533, 10.404], [-14.01, 3.733, 10.404], [-6.158, 8.533, 10.404], [-9.622, 7.733, 10.404], [-13.086, 6.933, 10.404], [-8.698, 10.933, 10.404], [-12.162, 10.133, 10.404], [-15.626, 9.333, 10.404], [-0.539, 1.867, 8.744], [-3.079, 4.266, 8.744], [-6.543, 3.466, 8.744], [-10.007, 2.666, 8.744], [-2.155, 7.466, 8.744], [-5.619, 6.666, 8.744], [-9.083, 5.866, 8.744], [-12.547, 5.066, 8.744], [-4.696, 9.866, 8.744], [-8.159, 9.066, 8.744], [-11.623, 8.266, 8.744], [-4.003, 1.067, 8.744], [-7.467, 0.267, 8.744], [-14.164, 10.666, 8.744], [-2.001, 0.533, 7.068], [-4.542, 2.933, 7.068], [-8.006, 2.133, 7.068], [-11.469, 1.333, 7.068], [-3.618, 6.133, 7.068], [-7.082, 5.333, 7.068], [-10.546, 4.533, 7.068], [-14.01, 3.733, 7.068], [-6.158, 8.533, 7.068], [-9.622, 7.733, 7.068], [-13.086, 6.933, 7.068], [-8.698, 10.933, 7.068], [-12.162, 10.133, 7.068], [-15.626, 9.333, 7.068]]}}], "notes_on_the_results": {"notes": ["the contact's top layer has distorted, by up to 0.10 Å, as in a charge density wave that fits this cell or by the sheet's pull, while the slab's bottom was held flat, so the barriers and the step in the vacuum level include any change that this makes in the contact", "the sheet is polar, so its ionisation energy and affinity are those of the side that faces the contact; on the free sheet's far side the vacuum level differs from that side's by +0.71 eV, in r²SCAN", "in the slab's own method the sheet's valence edge lies at −0.08 eV from the Fermi level, so with 0.1 eV of smearing holes enter that band and hold the Fermi level there; the hole barrier uses HSE06's edge with its spin–orbit shift, which lies at +0.10 eV from that one"]}, "run_times": ["starting structure from the learned potential PET-MAD (132 atoms): 54 s on 16 vCPUs (AMD EPYC).", "r²SCAN+rVV10 relaxation in our DFT code (132 atoms): 3,020 s on 60 vCPUs (AMD EPYC).", "r²SCAN+rVV10 single point in our DFT code (132 atoms): 376 s on 60 vCPUs (Intel Xeon).", "r²SCAN+rVV10 single points on the whole and its two parts in our DFT code (132 atoms): 387 s on 60 vCPUs (AMD EPYC)."]}